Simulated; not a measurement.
{"material": "amorphous Si₅₇C₄₃ at 2.589 g/cm³", "family": "covalent amorphous films", "design": {"base": "Si", "second": "C", "second_percent": 43, "third": null, "third_percent": 0, "fourth": null, "fourth_percent": 0, "packing": 102}, "nominal_atomic_percent": {"C": 43.0, "Si": 57.0}, "method": "One cell of this glass, which learned potentials quenched from the melt and DFT then relaxed. One cell's values scatter about the glass's. Springs hindered gas molecules from forming while it was hot, and where there is Si they also hinder any O from bonding to C or H. The density is an input. So fast a quench leaves far more dangling bonds than a real film has, and the composition may really crystallise or unmix. VASP then calculated the cells in r²SCAN+rVV10 at one k-point, without spin. A cell counts as relaxed if no force is over 0.15 eV/Å. A learned potential proposes how the ions follow a strain or a field, and directions in which it slides are pinned. That can leave one cell's modulus a fifth too high. The moduli are Voigt's averages, an upper bound. Neighbours are counted within 0.4 Å of the sum of their covalent radii but not across four-membered rings, and their means are over the atoms other than hydrogen. The mean bond length averages each kind of bond's median, and leaves out bonds to hydrogen. The formation energy is from the elements' crystals and molecules, whose runs had their own cutoff and k-meshes, with no correction. The electrons' responses are plain r²SCAN's. The spectrum is of independent electrons on a finer mesh, with the empty bands raised by HSE06's shift. The index is at 633 nm, from ε∞ in a finite field, with that spectrum's dispersion. A defect's absorption can pull a cell's index below √ε∞.", "check_against_measurements": {"summary": "Against measurements on deposited films, at their measured densities, this method's mean error, and its root-mean-square error in a change, were: Young's modulus 15% high and 31% (9 cases, and 4 with no value); index 31% high and 76% (10 cases, and 7 with no value); dielectric constant κ 4% low and 23% (13 cases, and 1 with no value). Over amorphous materials of all sorts, they were 1% high and 2% for 50 bond lengths, and 1% high and 13% for 53 coordination numbers. The index did no better than predicting no change. No formation energy or thermal conductivity was compared.", "properties": {"Young's modulus": {"bar": "missed, with an error in a change of 31%, against a bar of 22% and 143% for predicting no change", "least_change_taken_as_resolved": "37%"}, "dielectric constant κ": {"bar": "missed, with an error in a change of 23%, against a bar of 15% and 40% for predicting no change", "least_change_taken_as_resolved": "27%"}, "mean bond length": {"bar": "missed, with an error in a change of 2.7% among films, against a bar of 2% and 22% for predicting no change", "least_change_taken_as_resolved": "4%"}, "mean coordination number": {"bar": "missed, with an error in a change of 13% (15% among films), against a bar of 10% and 69% for predicting no change", "least_change_taken_as_resolved": "17%"}}, "failed": {"refractive index": "an error in a change of 76%, against a bar of 3.5% and 18% for predicting no change"}}, "atoms_in_the_cell": {"C": 43, "Si": 57}, "density_g_per_cm3": 2.589, "youngs_modulus_gpa": 229.782, "mean_coordination": 3.94, "mean_bond_length_angstrom": 2.023, "formation_energy_ev_per_atom": 0.217, "pressure_gpa": -13.22, "static_dielectric_constant": 14.073, "refractive_index": 3.349, "bulk_modulus_gpa": 98.179, "shear_modulus_gpa": 103.512, "electronic_dielectric_constant": 9.647, "hse06_gap_between_levels_at_gamma_ev": 1.17, "failures": [], "structure_from_the_learned_potential": {"cubic_cell_side_angstrom": 11.074, "positions_angstrom": {"C": [[7.572, 8.862, 8.816], [8.338, 3.576, 10.748], [8.459, 6.751, 10.968], [9.502, 0.181, 4.511], [5.304, 10.933, 9.014], [8.244, 4.912, 5.548], [0.79, 11.022, 10.578], [5.688, 1.795, 0.026], [3.182, 2.076, 9.298], [0.032, 4.57, 6.635], [4.477, 1.225, 6.034], [1.268, 7.598, 6.678], [4.507, 1.813, 2.742], [6.27, 4.441, 1.872], [2.192, 10.755, 7.771], [3.947, 5.167, 9.406], [6.919, 7.229, 3.765], [9.51, 6.993, 7.549], [0.612, 6.938, 9.831], [10.62, 0.593, 1.798], [3.519, 10.502, 10.79], [3.485, 8.152, 8.727], [3.234, 7.566, 0.701], [2.398, 10.353, 2.36], [8.63, 0.662, 10.219], [0.13, 8.38, 1.459], [8.629, 9.37, 2.485], [2.416, 7.633, 3.758], [8.92, 4.732, 2.504], [3.221, 3.782, 0.798], [8.358, 9.053, 5.736], [0.781, 3.754, 9.777], [9.198, 2.931, 7.95], [7.654, 1.487, 2.114], [10.269, 7.135, 4.362], [5.547, 9.098, 6.45], [7.003, 5.553, 8.492], [5.579, 9.982, 1.554], [6.424, 10.619, 4.152], [0.861, 5.717, 1.862], [7.443, 0.48, 7.082], [9.958, 10.252, 8.34], [6.037, 2.953, 8.296]], "Si": [[5.323, 10.947, 10.965], [6.935, 3.539, 5.087], [5.051, 1.784, 9.344], [2.701, 1.207, 2.12], [4.009, 8.177, 6.906], [10.846, 6.565, 6.257], [0.717, 10.211, 1.36], [1.222, 7.115, 0.473], [10.427, 3.33, 10.919], [7.909, 10.825, 5.404], [7.561, 3.331, 2.838], [0.586, 7.22, 3.024], [1.251, 3.092, 6.125], [10.691, 4.294, 1.934], [6.878, 7.901, 5.636], [2.701, 3.833, 10.042], [2.747, 9.531, 4.046], [5.649, 5.879, 3.183], [8.816, 9.86, 9.929], [0.458, 2.037, 2.73], [3.634, 9.438, 1.175], [9.014, 8.8, 7.498], [2.785, 1.488, 7.437], [0.698, 10.174, 8.866], [2.03, 9.418, 6.299], [8.654, 6.013, 3.957], [3.587, 6.77, 2.423], [10.695, 4.162, 8.447], [6.243, 1.916, 6.728], [2.481, 4.767, 2.142], [9.057, 0.224, 2.677], [4.254, 2.429, 4.522], [3.616, 10.026, 9.009], [10.535, 1.781, 4.852], [4.936, 4.758, 5.285], [4.233, 6.939, 10.038], [9.315, 8.423, 0.849], [5.978, 0.566, 2.631], [6.974, 7.156, 9.682], [2.643, 4.168, 4.557], [10.003, 6.347, 9.343], [4.892, 3.107, 1.286], [4.871, 10.424, 5.202], [2.432, 0.91, 10.752], [8.9, 0.949, 8.291], [6.813, 9.114, 2.869], [7.856, 6.169, 6.938], [5.292, 4.713, 8.283], [7.585, 1.859, 0.211], [10.386, 1.016, 11.047], [7.737, 3.761, 8.93], [7.949, 5.034, 0.853], [1.541, 7.876, 8.587], [9.477, 8.999, 4.259], [2.646, 6.838, 5.526], [6.453, 10.083, 7.889], [9.518, 3.61, 6.148]]}}, "structure_relaxed_by_dft": {"cubic_cell_side_angstrom": 11.074, "positions_angstrom": {"C": [[7.571, 8.873, 8.812], [8.317, 3.588, 10.748], [8.483, 6.754, 10.919], [9.521, 0.147, 4.479], [5.277, 10.937, 9.006], [8.211, 4.898, 5.54], [0.785, 11.012, 10.563], [5.675, 1.793, 0.035], [3.105, 2.1, 9.348], [11.067, 4.592, 6.566], [4.483, 1.218, 6.02], [1.273, 7.543, 6.696], [4.493, 1.82, 2.757], [6.262, 4.456, 1.898], [2.179, 10.652, 7.811], [4.043, 5.179, 9.455], [6.935, 7.237, 3.769], [9.495, 7.01, 7.536], [0.714, 6.274, 9.846], [10.61, 0.64, 1.745], [3.513, 10.468, 10.792], [3.496, 8.087, 8.738], [3.252, 7.542, 0.705], [2.381, 10.36, 2.366], [8.652, 0.694, 10.202], [0.15, 8.348, 1.384], [8.645, 9.375, 2.465], [2.435, 7.641, 3.755], [8.921, 4.735, 2.507], [3.221, 3.8, 0.838], [8.356, 9.059, 5.728], [0.89, 4.584, 9.746], [9.228, 2.909, 7.933], [7.64, 1.486, 2.099], [10.269, 7.163, 4.358], [5.533, 9.099, 6.451], [7.011, 5.552, 8.493], [5.562, 9.971, 1.569], [6.437, 10.623, 4.145], [0.896, 5.696, 1.923], [7.45, 0.478, 7.081], [9.96, 10.239, 8.334], [6.035, 2.94, 8.299]], "Si": [[5.307, 10.933, 10.959], [6.905, 3.51, 5.084], [5.007, 1.798, 9.362], [2.687, 1.225, 2.085], [4.011, 8.135, 6.91], [10.828, 6.572, 6.236], [0.717, 10.217, 1.324], [1.248, 6.986, 0.509], [10.366, 3.5, 10.867], [7.918, 10.828, 5.4], [7.567, 3.32, 2.834], [0.598, 7.219, 3.029], [1.229, 3.052, 6.146], [10.7, 4.291, 1.935], [6.872, 7.921, 5.632], [2.773, 3.946, 10.079], [2.738, 9.549, 4.062], [5.652, 5.906, 3.2], [8.82, 9.876, 9.918], [0.455, 2.069, 2.704], [3.622, 9.426, 1.193], [9.002, 8.808, 7.482], [2.702, 1.437, 7.503], [0.681, 10.066, 8.917], [2.006, 9.373, 6.318], [8.646, 6.033, 3.947], [3.625, 6.796, 2.442], [10.649, 4.256, 8.381], [6.234, 1.895, 6.738], [2.533, 4.783, 2.199], [9.055, 0.232, 2.637], [4.313, 2.451, 4.541], [3.616, 9.975, 9.025], [10.531, 1.77, 4.832], [4.92, 4.854, 5.379], [4.282, 6.946, 10.082], [9.329, 8.424, 0.832], [5.965, 0.561, 2.623], [6.962, 7.179, 9.68], [2.678, 4.248, 4.638], [9.849, 6.285, 9.334], [4.888, 3.119, 1.301], [4.873, 10.431, 5.185], [2.438, 0.879, 10.761], [8.911, 0.943, 8.275], [6.834, 9.115, 2.877], [7.831, 6.165, 6.935], [5.32, 4.705, 8.274], [7.574, 1.859, 0.203], [10.421, 1.088, 10.985], [7.742, 3.754, 8.924], [7.933, 5.05, 0.851], [1.554, 7.654, 8.622], [9.483, 9.02, 4.258], [2.661, 6.841, 5.503], [6.449, 10.09, 7.885], [9.515, 3.588, 6.107]]}}, "run_times": ["melt and quenches on learned NEPs in LAMMPS, and an anneal on PET-MAD-S 1.6, 6 runs (100 atoms): 5,295 to 6,108 s each on 4 vCPUs (AMD EPYC).", "r²SCAN+rVV10 relaxation in VASP, 6 runs (100 atoms): 341 to 854 s each on 16 vCPUs (AMD EPYC, Intel Xeon).", "r²SCAN response to a field in VASP, 4 runs (100 atoms): 1,014 to 1,729 s each on 16 vCPUs (AMD EPYC, Intel Xeon).", "r²SCAN+rVV10 force constants in VASP, 4 runs (100 atoms): 420 to 529 s each on 16 vCPUs (AMD EPYC, Intel Xeon).", "r²SCAN+rVV10 elastic constants in VASP, 6 runs (100 atoms): 495 to 955 s each on 16 vCPUs (AMD EPYC, Intel Xeon).", "HSE06 levels in VASP, 4 runs (100 atoms): 73 to 148 s each on 16 vCPUs (AMD EPYC, Intel Xeon).", "r²SCAN optical spectrum in VASP, 4 runs (100 atoms): 241 to 380 s each on 16 vCPUs (AMD EPYC, Intel Xeon)."]}